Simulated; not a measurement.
{"formula": "C14H18HgI2N2", "space_group": "P-1", "property": "electric field gradients and quadrupole couplings", "method": {"name": "r²SCAN+rVV10", "program": "dft", "known_error": "These runs use's own PAW data, which differ from the ground state's."}, "notes": ["The gradients are for atoms at rest. Vzz is the tensor's principal value of largest size. A coupling is the size of eQVzz/h, for the isotope's tabulated quadrupole moment Q (Stone, IAEA, INDC(NDS)-0833, 2021). A site's number counts its element's sites in the structure's order.", "Spin–orbit coupling is left out, which can move the gradients at and beside Hg and I. In our tests it moved some heavy elements' by next to nothing, and Bi's in Bi₂Se₃ by over half.", "We haven't compared a gradient at Hg with measurement, so the known error doesn't cover it.", "Our tests had no ²H, and no ¹⁴N in a molecule. Where water or a CH₃, NH₃ or NH₄ group turns, a measured coupling is an average, and can be far smaller.", "The remaining notes are on the crystal's structure and ground state.", "In a crystal of molecules, the gap in r²SCAN+rVV10 was typically 35 to 45% narrower than by G₀W₀ in our tests.", "With spin–orbit coupling a gap in r²SCAN+rVV10 is usually too narrow, so it needn't be nearer the real one than the gap without."], "caution": "The crystal's structure or ground state is in some doubt; see the notes after the results.", "values": {"sites": {"N1": {"Vzz_1e21_V_per_m2": -6.8, "asymmetry": 0.31, "isotope": "14N", "quadrupole_coupling_size_MHz": 3.36, "highest_NQR_line_MHz": 2.78}, "N2": {"Vzz_1e21_V_per_m2": -7.14, "asymmetry": 0.31, "isotope": "14N", "quadrupole_coupling_size_MHz": 3.53, "highest_NQR_line_MHz": 2.92}, "H1": {"Vzz_1e21_V_per_m2": 2.71, "asymmetry": 0.07, "isotope": "2H", "quadrupole_coupling_size_MHz": 0.187, "highest_NQR_line_MHz": 0.143}, "H2": {"Vzz_1e21_V_per_m2": 2.72, "asymmetry": 0.06, "isotope": "2H", "quadrupole_coupling_size_MHz": 0.188, "highest_NQR_line_MHz": 0.144}, "H3": {"Vzz_1e21_V_per_m2": 2.62, "asymmetry": 0.09, "isotope": "2H", "quadrupole_coupling_size_MHz": 0.181, "highest_NQR_line_MHz": 0.14}, "H4": {"Vzz_1e21_V_per_m2": 2.63, "asymmetry": 0.09, "isotope": "2H", "quadrupole_coupling_size_MHz": 0.182, "highest_NQR_line_MHz": 0.14}, "H5": {"Vzz_1e21_V_per_m2": 2.7, "asymmetry": 0.03, "isotope": "2H", "quadrupole_coupling_size_MHz": 0.187, "highest_NQR_line_MHz": 0.141}, "H6": {"Vzz_1e21_V_per_m2": 2.65, "asymmetry": 0.03, "isotope": "2H", "quadrupole_coupling_size_MHz": 0.183, "highest_NQR_line_MHz": 0.138}, "H7": {"Vzz_1e21_V_per_m2": 2.64, "asymmetry": 0.1, "isotope": "2H", "quadrupole_coupling_size_MHz": 0.182, "highest_NQR_line_MHz": 0.141}, "H8": {"Vzz_1e21_V_per_m2": 2.67, "asymmetry": 0.02, "isotope": "2H", "quadrupole_coupling_size_MHz": 0.184, "highest_NQR_line_MHz": 0.139}, "H9": {"Vzz_1e21_V_per_m2": 2.63, "asymmetry": 0.09, "isotope": "2H", "quadrupole_coupling_size_MHz": 0.181, "highest_NQR_line_MHz": 0.14}, "H10": {"Vzz_1e21_V_per_m2": 2.66, "asymmetry": 0.04, "isotope": "2H", "quadrupole_coupling_size_MHz": 0.184, "highest_NQR_line_MHz": 0.14}, "H11": {"Vzz_1e21_V_per_m2": 2.66, "asymmetry": 0.03, "isotope": "2H", "quadrupole_coupling_size_MHz": 0.184, "highest_NQR_line_MHz": 0.139}, "H12": {"Vzz_1e21_V_per_m2": 2.65, "asymmetry": 0.04, "isotope": "2H", "quadrupole_coupling_size_MHz": 0.183, "highest_NQR_line_MHz": 0.139}, "H13": {"Vzz_1e21_V_per_m2": 2.65, "asymmetry": 0.03, "isotope": "2H", "quadrupole_coupling_size_MHz": 0.183, "highest_NQR_line_MHz": 0.138}, "H14": {"Vzz_1e21_V_per_m2": 2.74, "asymmetry": 0.04, "isotope": "2H", "quadrupole_coupling_size_MHz": 0.189, "highest_NQR_line_MHz": 0.144}, "H15": {"Vzz_1e21_V_per_m2": 2.63, "asymmetry": 0.03, "isotope": "2H", "quadrupole_coupling_size_MHz": 0.182, "highest_NQR_line_MHz": 0.138}, "H16": {"Vzz_1e21_V_per_m2": 2.7, "asymmetry": 0.03, "isotope": "2H", "quadrupole_coupling_size_MHz": 0.187, "highest_NQR_line_MHz": 0.142}, "H17": {"Vzz_1e21_V_per_m2": 2.67, "asymmetry": 0.04, "isotope": "2H", "quadrupole_coupling_size_MHz": 0.184, "highest_NQR_line_MHz": 0.14}, "H18": {"Vzz_1e21_V_per_m2": 2.7, "asymmetry": 0.04, "isotope": "2H", "quadrupole_coupling_size_MHz": 0.187, "highest_NQR_line_MHz": 0.142}, "Hg": {"Vzz_1e21_V_per_m2": -24.2, "asymmetry": 0.63, "Vzz_axis": "at 87° to its shortest bond (to N)", "isotope": "201Hg", "quadrupole_coupling_size_MHz": 227, "highest_NQR_line_MHz": 121}, "C1": {"Vzz_1e21_V_per_m2": 3.59, "asymmetry": 0.1}, "C2": {"Vzz_1e21_V_per_m2": 3.47, "asymmetry": 0.14}, "C3": {"Vzz_1e21_V_per_m2": 2.75, "asymmetry": 0.72}, "C4": {"Vzz_1e21_V_per_m2": 3.38, "asymmetry": 0.2}, "C5": {"Vzz_1e21_V_per_m2": 2.7, "asymmetry": 0.76}, "C6": {"Vzz_1e21_V_per_m2": 3.33, "asymmetry": 0.23}, "C7": {"Vzz_1e21_V_per_m2": 2.66, "asymmetry": 0.74}, "C8": {"Vzz_1e21_V_per_m2": 3.37, "asymmetry": 0.21}, "C9": {"Vzz_1e21_V_per_m2": 3.37, "asymmetry": 0.19}, "C10": {"Vzz_1e21_V_per_m2": 2.62, "asymmetry": 0.7}, "C11": {"Vzz_1e21_V_per_m2": 0.9, "asymmetry": 0.15}, "C12": {"Vzz_1e21_V_per_m2": 0.78, "asymmetry": 0.19}, "C13": {"Vzz_1e21_V_per_m2": 0.86, "asymmetry": 0.08}, "C14": {"Vzz_1e21_V_per_m2": 0.91, "asymmetry": 0.26}, "I1": {"Vzz_1e21_V_per_m2": 62.7, "asymmetry": 0.07, "isotope": "127I", "quadrupole_coupling_size_MHz": 1043, "highest_NQR_line_MHz": 313}, "I2": {"Vzz_1e21_V_per_m2": 60.9, "asymmetry": 0.06, "isotope": "127I", "quadrupole_coupling_size_MHz": 1014, "highest_NQR_line_MHz": 304}}}, "structure": {"cell": {"a": 8.149, "b": 9.176, "c": 12.288, "alpha": 76.04, "beta": 87.5, "gamma": 75.54}, "sites": [["N", "2i", 0.0367, 0.2801, 0.0573], ["N", "2i", 0.0664, 0.074, 0.3273], ["H", "2i", 0.0264, 0.6605, 0.4601], ["H", "2i", 0.0372, 0.9021, 0.1802], ["H", "2i", 0.1922, 0.8515, 0.6571], ["H", "2i", 0.2229, 0.639, 0.9358], ["H", "2i", 0.2748, 0.9504, 0.8461], ["H", "2i", 0.289, 0.1522, 0.4686], ["H", "2i", 0.2928, 0.1932, 0.0413], ["H", "2i", 0.3288, 0.1275, 0.79], ["H", "2i", 0.3234, 0.9836, 0.3181], ["H", "2i", 0.3331, 0.5675, 0.4027], ["H", "2i", 0.2989, 0.2231, 0.5878], ["H", "2i", 0.3784, 0.0218, 0.5947], ["H", "2i", 0.3655, 0.6583, 0.1793], ["H", "2i", 0.4107, 0.0138, 0.9224], ["H", "2i", 0.4024, 0.6535, 0.4999], ["H", "2i", 0.347, 0.8568, 0.1187], ["H", "2i", 0.4239, 0.7161, 0.0392], ["H", "2i", 0.455, 0.7051, 0.3571], ["Hg", "2i", 0.0894, 0.3376, 0.2314], ["C", "2i", 0.0378, 0.7775, 0.4233], ["C", "2i", 0.0162, 0.8481, 0.1143], ["C", "2i", 0.0848, 0.9523, 0.6421], ["C", "2i", 0.1067, 0.0998, 0.5935], ["C", "2i", 0.1208, 0.7031, 0.9788], ["C", "2i", 0.1485, 0.1361, 0.921], ["C", "2i", 0.1679, 0.2026, 0.0084], ["C", "2i", 0.1547, 0.7663, 0.0651], ["C", "2i", 0.1969, 0.8034, 0.3936], ["C", "2i", 0.2035, 0.9555, 0.3447], ["C", "2i", 0.278, 0.1247, 0.5599], ["C", "2i", 0.2987, 0.0518, 0.8676], ["C", "2i", 0.3553, 0.6755, 0.4139], ["C", "2i", 0.3326, 0.7489, 0.1021], ["I", "2i", 0.2048, 0.4914, 0.7144], ["I", "2i", 0.4263, 0.3038, 0.233]], "relaxed_in": "r²SCAN+rVV10", "starting_structure": "a measured one from the Crystallography Open Database"}, "ground_state": {"method": "r²SCAN+rVV10", "program": "dft", "energy_above_hull_meV_per_atom": 145, "magnetic_order": "none"}, "notes_on_the_results": {"notes": ["The remaining notes are on the crystal's structure and ground state.", "The crystal's relaxation moved far from the starting structure.", "Its volume ends 8% smaller and its cell's c ends 6% shorter than in the measured structure from which it began. The calculation leaves out thermal and zero-point expansion.", "The ground state's band edges weren't searched for again with spin–orbit coupling, so its gap with that may be too wide."]}, "run_times": {"this_property": ["r²SCAN+rVV10 single point with electric field gradients (74 atoms, 60 k-points): 2.7 min on 4 vCPUs (Intel Xeon)."]}}